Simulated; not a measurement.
{"formula": "RbYGeS3", "space_group": "P2_1/m", "property": "effective masses", "method": {"name": "r²SCAN+rVV10 without spin–orbit coupling or phonons, as the bare bands' conductivity masses, averaged over each edge's carriers at 300 K", "program": "The DFT code and BoltzTraP2 26.3.1", "known_error": "In our tests against HSE06 with spin–orbit coupling, r²SCAN's mean masses were 8% off for the electrons of 12 semiconductors and 13% off for the holes of nine, which were mostly too light."}, "notes": ["A carrier's mass is the harmonic mean over directions.", "The distance to the next band is the least at one k-point, among the states within 0.1 eV of the edge.", "Values are capped at 50 mₑ. A heavier mass is only rough, and the interpolation's noise can make it far too light.", "Coordinates of k are in the reciprocal axes of the conventional cell.", "The remaining notes are on the crystal's structure and ground state.", "The gap in r²SCAN+rVV10 is typically 20 to 30% too narrow, by our tests."], "values": {"electron_mass_mₑ": 0.52, "electron_masses_by_direction_mₑ": {"along b": 0.18, "at 12° from a": 5.0, "at 12° from the normal to the ab plane": 19}, "electron_density_of_states_mass_mₑ": 1.6, "effective_density_of_conduction_states_at_300_K_per_cm3": 5.3e+19, "conduction_bottom_at": "Γ", "distance_to_the_next_conduction_band_eV": 0.77, "hole_mass_mₑ": 1.0, "hole_masses_by_direction_mₑ": {"along b": 0.4, "along [101]": 1.9, "at 15° from [10−1]": "over 50"}, "hole_density_of_states_mass_mₑ": 4.4, "effective_density_of_valence_states_at_300_K_per_cm3": 2.3e+20, "valence_top_at": "near k = (0.09, 0.11, −0.08)", "distance_to_the_next_valence_band_eV": 0.69}, "structure": {"cell": {"a": 8.408, "b": 3.882, "c": 10.787, "beta": 109.69}, "sites": [["Rb", "2e", 0.238, 0.25, 0.2803], ["Y", "2e", 0.638, 0.25, 0.1544], ["Ge", "2e", 0.1314, 0.25, 0.5605], ["S", "2e", 0.1137, 0.25, 0.7695], ["S", "2e", 0.5992, 0.25, 0.8959], ["S", "2e", 0.6723, 0.25, 0.4184]], "relaxed_in": "r²SCAN+rVV10", "starting_structure": "a calculated one from the Open Quantum Materials Database"}, "ground_state": {"method": "r²SCAN+rVV10", "program": "dft", "energy_above_hull_meV_per_atom": 48, "magnetic_order": "none"}, "notes_on_the_results": {"notes": ["Holes, whose edge lies at a point near k = (0.09, 0.11, −0.08): 0.40 mₑ along b, 1.94 along [101] and 240 at 15° from [10−1], with a harmonic mean of 1.00. Their density-of-states mass, with all bands and valleys, is 4.43 mₑ. At the edge's own wavevector, the next band lies 1.03 eV lower. Among the states within 0.1 eV of the edge, that vertical distance falls to about 0.69 eV."]}, "run_times": {"this_property": ["r²SCAN+rVV10 single point with band energies, 6 runs (12 atoms, 30 k-points): from 13 s (bands at 50 k-points) to 26 s (bands at 255 k-points) on 16 vCPUs (Intel Xeon), summing to 2.0 min.", "r²SCAN+rVV10 single point with band energies (12 atoms, 30 k-points, bands at 1 k-point): 13 s on 4 vCPUs (Intel Xeon).", "BoltzTraP2, band interpolation and Boltzmann transport (12 atoms, 2 bands, 709 irreducible k-points): 18 s on 4 vCPUs (AMD EPYC).", "Together these used 34 vCPU-minutes."]}}